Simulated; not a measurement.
{"formula": "V4SiSb2", "space_group": "I4/mcm", "property": "surface energy and work function", "of": {"face": "(1 0 0)", "termination": "half a plane of Sb, with V at 1.46 Å, half a plane of Sb at 2.04 Å and V at 2.72 Å beneath it as cut"}, "method": {"name": "r²SCAN on a slab", "program": "dft", "known_error": "In our r²SCAN tests on four faces of Fe and Ni, work functions were 0.25 to 1.0 eV too low, and Fe's mean surface energy matched measurement; other magnets' are untested."}, "notes": ["Those differ slightly, which adds to the error of any difference between the runs, and can by itself fail a check.", "The slab was started in the crystal's magnetic order, and no other was tried at the face.", "The surface stress is rough: in our test on one face of a metal, it went from 0.8 to 1.9 N/m with the mesh and the thickness.", "The moments are sizes, for each element's outermost atoms, however deep those lie. Each is within a sphere whose radius is about 0.4 of its atom's shortest bond, so a change in that bond at the face changes the value by that alone.", "The cut isn't flat, but goes round some atoms.", "The cut breaks 33.8 V–Sb (2.71 to 2.86 Å) and 8.5 V–V (3.03 Å) bonds per nm², for the two new faces together.", "The slab is bare and stoichiometric. A learned potential (PET-OMat) chose its cut and starting positions, from which r²SCAN relaxed it. A reconstruction may have been missed, and no other thickness was tried.", "The values leave out spin–orbit coupling.", "The remaining notes are on the crystal's structure and ground state.", "r²SCAN can give a metal moments that are too large, or that the real one lacks, and can choose the wrong order."], "values": {"surface_energy_J_per_m2": 1.85, "work_function_eV": 4.85, "tensile_surface_stress_averaged_over_directions_N_per_m": 1.4, "outer_atoms_move_out_from_slab_middle_A": {"Sb": -0.02}, "moment_within_spheres_of_topmost_atoms_μB": {"V": {"least": 1.39, "greatest": 1.77}}, "their_moment_within_spheres_in_the_crystal_μB": {"V": 1.49}}, "structure": {"cell": {"a": 10.024, "c": 4.718}, "sites": [["V", "16k", 0.0801, 0.2062, 0], ["Si", "4a", 0, 0, 0.25], ["Sb", "8h", 0.1483, 0.6483, 0]], "relaxed_in": "r²SCAN", "starting_structure": "a calculated one from the Materials Project", "slab": {"atoms": 42, "thickness_A": 15.0, "surface_cell": {"a": 4.72, "b": 10.02, "gamma": 90.0}}}, "ground_state": {"method": "r²SCAN", "program": "dft", "energy_above_hull_meV_per_atom": 8, "magnetic_order": "antiferromagnetic"}, "notes_on_the_results": {"notes": ["Another cut of this face gives 1.8 J/m²."]}, "run_times": {"this_property": ["The learned potential PET-OMat, first guess at the structure, which DFT may not use (14 atoms): 8 s on 4 vCPUs (Intel Xeon).", "The learned potential PET-OMat, screening and relaxations of candidate slabs, 3 runs (at most 96 atoms): from 48 s (1 face) to 3.0 min (11 faces) on 16 vCPUs, summing to 5.6 min.", "r²SCAN relaxation in a fixed cell, 3 runs (spin-polarised, cell with vacuum): from 1.8 min (42 atoms, 25 k-points, 5 steps) to 5.2 min (42 atoms, 32 k-points, 6 steps) on 16 vCPUs (AMD EPYC), summing to 10 min.", "r²SCAN single point, 7 runs (spin-polarised): from 2.2 min (14 atoms, 936 k-points) to 5.2 min (42 atoms, 72 k-points, cell with vacuum) on 16 vCPUs (AMD EPYC), summing to 23 min.", "r²SCAN relaxation in a fixed cell (42 atoms, 32 k-points, spin-polarised, cell with vacuum, 6 steps): 22 min on 16 vCPUs (AMD EPYC).", "Together these used 16 vCPU-hours.", "These runs were for 4 cuts of its faces together."]}}